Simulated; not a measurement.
{"formula": "PrFe4P12", "space_group": "Im-3", "property": "orbital make-up of the electronic states", "method": {"name": "r²SCAN, with Löwdin's projections of the states", "program": "our DFT code", "known_error": "In our tests on 61 crystals, our DFT code and VASP agreed within 0.05 eV on a centre and 1 point on a share nine times in ten, but another choice of orbitals often changes a share by 10 to 60% of itself, and typically moves a centre by 0.1 eV, or by 0.3 for an early metal's d and 0.7 for a metal's p."}, "notes": ["Our DFT code projects the states on free atoms' orbitals, made orthogonal by Löwdin's method, and our own script averages over energy, so counts and shares are approximate.", "A shell's centre is the mean energy of the middle 80% of its filled states, over all its element's atoms, and its marks are the means around their 10% and 90% points. Its count includes its share of the bonds, so a formally empty shell has one too.", "Energies are from the Fermi level, and states are counted down to −12 eV, or −17 for Pr 5d and P 3p. A shell may have gaps between its marks, so its centre is a mean and needn't be a level. Weight in a distant band can pull a mark far out, and the centre too.", "Densities of states are of both spins, and are converged to about 5%, except beside narrow peaks and in dips. Those at the Fermi level are averaged over about 0.1 eV, so beside a steep edge they take in its tail.", "The rest of the states lies in shells that aren't named, such as most elements' outer s, or in no orbital, as between the atoms. Most metals' empty p shells aren't projected on, so their neighbours' counts and shares take in part of that weight.", "The d shell of Pr is wide enough to take in part of the neighbours' states, so its weight in the filled states and at the Fermi level can be too high.", "The remaining notes are on the crystal's structure and ground state.", "Pr is calculated as trivalent, with its 4f electrons held in the core, so their moment and levels are left out. Its PAW file is pslibrary's, regenerated with an added f projector that was set by agreement with VASP.", "r²SCAN puts the magnetic metals Cr, Fe and Co too low in energy beside many of their compounds, so one that has been made can seem unstable, most of all where that element is among its competing phases."], "structure": {"cell": {"a": 7.798}, "sites": [["Pr", "2a", 0, 0, 0], ["Fe", "8c", 0.25, 0.25, 0.25], ["P", "24g", 0, 0.1511, 0.3536]], "relaxed_in": "r²SCAN", "starting_structure": "a measured one from the Crystallography Open Database"}, "values": {"filled_shells": {"Pr 5d": {"electrons_per_atom": 2.4, "centre_eV": -4.32, "lower_mark_eV": null, "upper_mark_eV": -0.8}, "Fe 3d": {"electrons_per_atom": 7.1, "centre_eV": -1.37, "lower_mark_eV": -4.1, "upper_mark_eV": -0.3}, "P 3p": {"electrons_per_atom": 3.4, "centre_eV": -3.91, "lower_mark_eV": -9.1, "upper_mark_eV": -1.0}}, "states_at_the_fermi_level_per_eV_per_atom": 0.37, "mean_states_per_eV_per_atom_in_ranges_from_the_fermi_level": {"−1.5 to 0 eV": 1.03, "−0.3 to 0 eV": 0.67, "0 to 0.3 eV": 0.16, "0 to 1.5 eV": 0.07}, "shares_at_the_fermi_level_percent": {"P 3p": 45, "Fe 3d": 45, "Pr 5d": 1, "the rest": 9}, "states_at_the_fermi_level_per_eV_per_atom_of_its_element": {"Pr 5d": 0.062, "Fe 3d": 0.72, "P 3p": 0.24}}, "ground_state": {"method": "r²SCAN", "program": "our DFT code", "energy_above_hull_meV_per_atom": 16, "magnetic_order_without_4f_moments": "none"}, "notes_on_the_results": {"notes": ["Part of Pr 5d lies far down, among the s bands, which pull its lower mark down to −10.9 eV, so that isn't given as a value.", "Within 1.5 eV of the Fermi level the density of states, per eV and atom and averaged over about 0.1 eV, is highest (1.52) at −0.55 eV. It stays above half of that from −1.13 to −0.18 eV. Within 1.5 eV of the Fermi level it is lowest (0.003) at +1.10 eV."]}, "run_times": {"this_property": ["Our DFT code, r²SCAN single point with density of states (17 atoms, 7×7×7 k-mesh, 12×12×12 k-mesh for the density of states): 17 s on 16 vCPUs (AMD EPYC)."]}}